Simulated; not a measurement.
{"formula": "Hf15SiO32", "space_group": "P1", "property": "effective masses", "method": {"name": "r²SCAN without spin–orbit coupling or phonons, as the bare bands' conductivity masses, averaged over each edge's carriers at 300 K", "program": "The DFT code and BoltzTraP2 26.3.1"}, "notes": ["A carrier's mass is the harmonic mean over directions.", "The distance to the next band is the least at one k-point, among the states within 0.1 eV of the edge.", "Values are capped at 50 mₑ. A heavier mass is only rough, and the interpolation's noise can make it far too light.", "The calculated cell is nearly 2 copies of a smaller one. That folds the bands, so the next band can be the same one, brought from another wavevector.", "The remaining notes are on the crystal's structure and ground state.", "The gap in r²SCAN is typically 20 to 30% too narrow, by our tests."], "caution": "Some of these results are doubtful; see the notes after them.", "values": {"electron_mass_mₑ": 7.1, "electron_masses_by_direction_mₑ": {"at 23° from the normal to the bc plane": 4.8, "at 17° from c": 7.1, "at 19° from b": 13}, "electron_density_of_states_mass_mₑ": 7.2, "effective_density_of_conduction_states_at_300_K_per_cm3": 4.8e+20, "distance_to_the_next_conduction_band_eV": 0.04, "hole_mass_mₑ": 7.5, "hole_masses_by_direction_mₑ": {"normal to the bc plane": 2.7, "along b": 44, "along c": "over 50"}, "hole_density_of_states_mass_mₑ": 8.1, "effective_density_of_valence_states_at_300_K_per_cm3": 5.7e+20, "distance_to_the_next_valence_band_eV": 0.15}, "structure": {"cell": {"a": 6.956, "b": 7.61, "c": 10.207, "alpha": 87.2, "beta": 88.78, "gamma": 87.36}, "sites": [["Hf", "1a", 0, 0, 0], ["Hf", "1a", 0.0007, 0.0072, 0.513], ["Hf", "1a", 0.2418, 0.3102, 0.8055], ["Hf", "1a", 0.2432, 0.7667, 0.2504], ["Hf", "1a", 0.2448, 0.3096, 0.3071], ["Hf", "1a", 0.4885, 0.0546, 0.0388], ["Hf", "1a", 0.4917, 0.0534, 0.5418], ["Hf", "1a", 0.4909, 0.5608, 0.0075], ["Hf", "1a", 0.4955, 0.5685, 0.5143], ["Hf", "1a", 0.7413, 0.2654, 0.774], ["Hf", "1a", 0.7424, 0.2628, 0.2765], ["Hf", "1a", 0.7421, 0.7934, 0.7641], ["Hf", "1a", 0.7422, 0.8058, 0.2741], ["Hf", "1a", 0.9669, 0.5019, 0.0423], ["Hf", "1a", 0.9728, 0.5139, 0.5413], ["Si", "1a", 0.2439, 0.7758, 0.7554], ["O", "1a", 0.0158, 0.8441, 0.3612], ["O", "1a", 0.0183, 0.3112, 0.1845], ["O", "1a", 0.0246, 0.3107, 0.6784], ["O", "1a", 0.0479, 0.8159, 0.8495], ["O", "1a", 0.2164, 0.5026, 0.9322], ["O", "1a", 0.2155, 0.5283, 0.4219], ["O", "1a", 0.2164, 0.9823, 0.1335], ["O", "1a", 0.2327, 0.9478, 0.6485], ["O", "1a", 0.2649, 0.5872, 0.6749], ["O", "1a", 0.2636, 0.082, 0.4213], ["O", "1a", 0.2642, 0.0824, 0.9083], ["O", "1a", 0.293, 0.5358, 0.1679], ["O", "1a", 0.4368, 0.7605, 0.8508], ["O", "1a", 0.4577, 0.2373, 0.68], ["O", "1a", 0.4641, 0.2093, 0.1922], ["O", "1a", 0.4672, 0.767, 0.3688], ["O", "1a", 0.5246, 0.326, 0.4211], ["O", "1a", 0.5305, 0.3136, 0.922], ["O", "1a", 0.5326, 0.798, 0.1174], ["O", "1a", 0.5595, 0.8021, 0.6087], ["O", "1a", 0.6979, 0.4727, 0.1433], ["O", "1a", 0.7053, 0.4877, 0.6531], ["O", "1a", 0.7108, 0.0166, 0.3986], ["O", "1a", 0.7177, 0.9958, 0.8973], ["O", "1a", 0.7629, 0.5907, 0.9049], ["O", "1a", 0.7705, 0.5846, 0.4021], ["O", "1a", 0.7766, 0.0612, 0.6512], ["O", "1a", 0.7826, 0.0518, 0.1466], ["O", "1a", 0.9383, 0.7572, 0.6116], ["O", "1a", 0.9473, 0.2617, 0.9241], ["O", "1a", 0.9539, 0.2685, 0.4278], ["O", "1a", 0.9615, 0.7415, 0.1253]], "relaxed_in": "r²SCAN", "starting_structure": "a calculated one from the Open Quantum Materials Database"}, "ground_state": {"method": "r²SCAN", "program": "dft", "energy_above_hull_meV_per_atom": 63, "magnetic_order": "none"}, "notes_on_the_results": {"notes": ["Holes: 2.71 mₑ normal to the bc plane, 44.3 along b and 110 along c, with a harmonic mean of 7.50. Their density-of-states mass, with all bands and valleys, is 8.07 mₑ. At the edge's own wavevector, the next band lies 0.33 eV lower. Among the states within 0.1 eV of the edge, that vertical distance falls to about 0.15 eV."], "on_the_method": {"known_error": "We have no test on bands as narrow as its electrons' and holes', whose masses depend strongly on the functional, and whose real carriers often hop as small polarons."}}, "run_times": {"this_property": ["r²SCAN single point with band energies, 5 runs (48 atoms, 18 k-points): from 83 s (bands at 50 k-points) to 6.0 min (bands at 298 k-points) on 16 vCPUs, summing to 16 min.", "BoltzTraP2, band interpolation and Boltzmann transport (48 atoms, 12 bands, 370 irreducible k-points): 5 s on 4 vCPUs (AMD EPYC).", "Together these used 4.3 vCPU-hours."]}}